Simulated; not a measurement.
{"material": "VSb₂ on ZnO(000-1)", "family": "contacts to zinc oxide and gallium oxide", "design": {"semiconductor": "ZnO", "face": "(000-1)", "contact": "VSb2"}, "name": "VSb₂ on ZnO(000-1)", "semiconductor": "ZnO", "semiconductor_face": "(000-1)", "contact": "VSb2", "contact_structure": "relaxed from COD 8100157", "contact_space_group": "I4/mcm", "spin": "none, so any magnetic order is left out", "terminating_element": null, "segregated_element": null, "method": "Periodic cells of alternating semiconductor and contact, each with two interfaces and its own orientation of the contact, which takes the strain. The learned potential PET-MAD chose each cell's endings and arrangement. Our DFT code then relaxed all but the semiconductor's middle in r²SCAN (PAW, 480 eV). A barrier joins r²SCAN's Fermi level to the bulk's HSE06 band edges through the electrostatic potential in that middle, with spin–orbit coupling in the valence edge. It is the named face's, and the interface energy is the mean of that face's and the opposite one's. The interface energy is against the bulk semiconductor and the strained contact, whose strain energy is the learned potential's, at the chemical potentials given, which are in the middle of any range that is left free, and against the pure element for any added atoms. That with no reservoir has each cell at the potentials that favour it least, of those that the two crystals allow. A relaxation has settled once its forces are under 0.12 eV/Å and the next step promises under 0.03 eV, or once they are under 0.35 eV/Å and two steps have gained under 0.03 eV.", "check_against_measurements": {"summary": "This method failed its comparison with measurements on such contacts. Against published electron barriers of 28 contacts on ZnO and β-Ga₂O₃, it was 0.57 eV off (root mean square), and 0.28 eV too low on average. The difference between two contacts was 0.75 eV off, which is worse than the 0.25 eV of predicting none, as it makes barriers vary with the metal far more than measured ones do. Compounds and interface energies are unchecked. That comparison came before the search was made to favour stoichiometric faces, and a rerun of most of its cases was still worse than predicting none. The calculated gaps of ZnO and β-Ga₂O₃ are only 2.50 and 4.19 eV, against a measured 3.35 (as quoted in Allen's thesis, University of Canterbury, 2008) and 4.88 (as quoted by Mock et al., Physical Review B 96, 245205, 2017), so hole barriers are probably too low. So these values are this method's, and aren't known to be a real contact's.", "properties": {}}, "notes": ["on this polar face the barrier is rough, as the potential's slope in the semiconductor's middle is followed in a straight line to the face", "every interface is clean and at 0 K; the search lets the outer 3 to 4 Å of each crystal mix, which for a reactive metal can take up most or all of the contact, as that may be only 11 Å thick", "the search is short and can miss the lowest arrangement, and the barriers have no image lowering or band bending", "the k-mesh is shifted to leave out the zone's centre, so states at a band's very edge aren't sampled; a negative barrier means that the Fermi level lies in the band, and its size is rough", "VASP supplied the band edges' small steps from the k-mesh to the true extrema, and the spin–orbit shift", "in choosing the cells, any more or less O than a stoichiometric face has was priced at whichever end of the semiconductor's range of chemical potentials favours it least", "the search could add or remove outer atoms, so the element that meets the contact needn't be the one that usually ends this face"], "caution": "Some of these results are doubtful; see the notes after them.", "electron_barrier_eV": -0.24, "hole_barrier_eV": 2.74, "hse06_band_gap_eV": 2.5, "interface_energy_J_per_m2": 0.44, "interface_energy_with_no_reservoir_J_per_m2": 0.84, "values_are": "means over the cells", "cells_without_a_result": 0, "barrier_standard_error_eV": 0.19, "barrier_standard_error_is": "from the 0.27 eV by which such a contact's cells usually scatter", "chemical_potentials_against_the_elements_eV": {"Zn": -1.64, "O": -1.64, "V": -0.09, "Sb": -0.04}, "cells": [{"contact_face": "(110)", "contact_strains_percent": [4.6, 0.6], "area_angstrom2": 27.3, "formula": "O27Sb12V7Zn27", "electron_barrier_eV": -0.3, "hole_barrier_eV": 2.8, "interface_energy_J_per_m2": 0.68, "rough_electron_barrier_at_the_opposite_face_eV": -0.32, "k_mesh": [6, 6, 1], "largest_force_eV_per_angstrom": 0.136, "relaxation_settled": true, "thickest_mixed_layer_angstrom": 0.0, "contact_atoms": 19, "contact_atoms_over_3.6_angstrom_from_the_semiconductors": 12, "structure_from_the_learned_potential": {"lattice_angstrom": [[4.858, 2.805, 0.0], [-4.858, 2.805, 0.0], [0.127, 0.036, 39.283]], "species": ["Sb", "Sb", "Sb", "Sb", "Zn", "Zn", "O", "Zn", "O", "O", "Zn", "Zn", "Zn", "O", "O", "O", "Zn", "Zn", "Zn", "O", "O", "O", "Zn", "Zn", "Zn", "O", "O", "O", "Zn", "Zn", "Zn", "O", "O", "O", "Zn", "Zn", "Zn", "O", "O", "O", "Zn", "Zn", "Zn", "O", "O", "O", "Zn", "Zn", "Zn", "O", "O", "O", "Zn", "Zn", "Zn", "O", "O", "O", "V", "V", "V", "Sb", "Sb", "Sb", "Sb", "V", "V", "Sb", "Sb", "Sb", "Sb", "V", "V"], "cartesian_positions_angstrom": [[-0.183, 5.913, -17.428], [1.576, 2.9, -15.518], [-1.527, 2.646, -13.428], [-0.094, 0.177, -13.471], [-1.627, 2.823, -10.822], [0.003, 5.606, -10.866], [-1.592, 0.956, -10.114], [1.622, 2.815, -10.386], [-0.018, 3.764, -10.112], [-3.246, 3.725, -10.115], [-1.587, 0.956, -8.095], [-0.025, 3.764, -8.09], [-3.239, 3.715, -8.092], [1.622, 2.813, -7.57], [0.003, 0.007, -7.494], [-1.618, 2.812, -7.5], [-1.619, 2.808, -5.496], [0.001, 0.003, -5.492], [1.62, 2.808, -5.545], [1.62, 0.948, -4.925], [-1.626, 0.934, -4.925], [0.009, 3.738, -4.925], [1.619, 0.935, -2.929], [-1.619, 0.935, -2.929], [0.0, 3.74, -2.929], [-1.619, 2.805, -2.296], [0.0, 0.0, -2.296], [1.619, 2.805, -2.296], [-1.619, 2.805, -0.316], [0.0, 0.0, -0.316], [1.619, 2.805, -0.316], [1.619, 0.935, 0.316], [-1.619, 0.935, 0.316], [0.0, 3.74, 0.316], [1.619, 0.935, 2.296], [-1.619, 0.935, 2.296], [0.0, 3.74, 2.296], [-1.619, 2.805, 2.929], [0.0, 0.0, 2.929], [1.619, 2.805, 2.929], [-1.616, 2.794, 4.892], [-0.002, -0.001, 4.9], [1.628, 2.805, 4.886], [1.625, 0.936, 5.539], [-1.621, 0.932, 5.567], [0.006, 3.732, 5.538], [1.651, 0.97, 7.484], [0.021, 3.695, 7.484], [3.212, 3.733, 7.526], [4.856, 2.799, 8.1], [-1.597, 2.814, 8.167], [1.616, 2.785, 8.248], [-4.316, 2.548, 9.891], [-1.885, 2.678, 10.102], [1.625, 3.185, 10.224], [2.373, 1.667, 11.18], [-0.319, 3.175, 11.187], [-0.172, 0.524, 11.467], [-0.964, 4.629, 12.505], [-3.354, 3.412, 12.576], [-0.758, 1.961, 12.677], [1.609, 3.474, 13.426], [-1.705, 3.401, 14.787], [-0.068, 0.508, 14.863], [1.55, 3.403, 16.317], [-0.96, 4.731, 17.126], [-3.246, 3.418, 17.107], [-0.8, 1.94, 18.092], [0.803, 4.692, 19.29], [2.316, 2.02, 19.417], [-1.484, 2.856, 21.591], [-3.037, 2.983, 23.786], [-0.843, 4.252, 23.789]]}, "structure_relaxed_in_r2scan": {"lattice_angstrom": [[4.858, 2.805, 0.0], [-4.858, 2.805, 0.0], [0.116, 0.352, 39.525]], "species": ["Sb", "Sb", "Sb", "Sb", "Zn", "Zn", "O", "Zn", "O", "O", "Zn", "Zn", "Zn", "O", "O", "O", "Zn", "Zn", "Zn", "O", "O", "O", "Zn", "Zn", "Zn", "O", "O", "O", "Zn", "Zn", "Zn", "O", "O", "O", "Zn", "Zn", "Zn", "O", "O", "O", "Zn", "Zn", "Zn", "O", "O", "O", "Zn", "Zn", "Zn", "O", "O", "O", "Zn", "Zn", "Zn", "O", "O", "O", "V", "V", "V", "Sb", "Sb", "Sb", "Sb", "V", "V", "Sb", "Sb", "Sb", "Sb", "V", "V"], "cartesian_positions_angstrom": [[-0.122, 5.801, -17.571], [1.633, 2.775, -15.562], [-1.536, 2.652, -13.507], [-0.101, 0.17, -13.494], [-1.631, 2.821, -10.894], [0.007, 5.593, -10.89], [-1.59, 0.956, -10.129], [1.622, 2.809, -10.368], [-0.029, 3.75, -10.119], [-3.244, 3.712, -10.119], [-1.582, 0.96, -8.129], [-0.036, 3.762, -8.118], [-3.239, 3.702, -8.119], [1.622, 2.809, -7.573], [-0.001, 0.003, -7.491], [-1.62, 2.806, -7.489], [-1.62, 2.806, -5.504], [-0.0, 0.002, -5.505], [1.62, 2.807, -5.564], [1.62, 0.948, -4.914], [-1.629, 0.931, -4.913], [0.009, 3.736, -4.914], [1.619, 0.935, -2.929], [-1.619, 0.935, -2.929], [0.0, 3.74, -2.929], [-1.619, 2.805, -2.296], [0.0, 0.0, -2.296], [1.619, 2.805, -2.296], [-1.619, 2.805, -0.316], [0.0, 0.0, -0.316], [1.619, 2.805, -0.316], [1.619, 0.935, 0.316], [-1.619, 0.935, 0.316], [0.0, 3.74, 0.316], [1.619, 0.935, 2.296], [-1.619, 0.935, 2.296], [0.0, 3.74, 2.296], [-1.619, 2.805, 2.929], [0.0, 0.0, 2.929], [1.619, 2.805, 2.929], [-1.625, 2.791, 4.898], [-0.011, -0.003, 4.907], [1.621, 2.8, 4.893], [1.617, 0.931, 5.539], [-1.63, 0.928, 5.566], [-0.002, 3.729, 5.532], [1.633, 0.949, 7.494], [0.0, 3.692, 7.488], [3.191, 3.738, 7.539], [4.833, 2.793, 8.112], [-1.613, 2.812, 8.178], [1.597, 2.774, 8.229], [-4.362, 2.532, 9.916], [-1.896, 2.687, 10.138], [1.646, 3.174, 10.207], [2.424, 1.658, 11.143], [-0.241, 3.214, 11.115], [-0.122, 0.539, 11.509], [-0.944, 4.59, 12.502], [-3.248, 3.397, 12.606], [-0.747, 2.031, 12.65], [1.647, 3.462, 13.415], [-1.614, 3.361, 14.825], [-0.053, 0.542, 14.825], [1.603, 3.366, 16.321], [-0.823, 4.774, 17.068], [-3.257, 3.362, 17.058], [-0.797, 1.94, 18.185], [0.819, 4.735, 19.323], [2.384, 1.987, 19.34], [-1.493, 3.145, 21.862], [-3.149, 3.092, 23.966], [-0.633, 4.547, 23.971]]}}, {"contact_face": "(100)", "contact_strains_percent": [0.6, -1.4], "area_angstrom2": 36.3, "formula": "O33Sb16V11Zn31", "electron_barrier_eV": -0.18, "hole_barrier_eV": 2.68, "interface_energy_J_per_m2": 0.2, "rough_electron_barrier_at_the_opposite_face_eV": -0.13, "depth_of_the_deepest_atom_whose_bonding_differs_from_the_bulks_angstrom": 5.0, "k_mesh": [6, 4, 1], "largest_force_eV_per_angstrom": 0.085, "relaxation_settled": true, "thickest_mixed_layer_angstrom": 0.4, "contact_atoms": 27, "contact_atoms_over_3.6_angstrom_from_the_semiconductors": 14, "structure_from_the_learned_potential": {"lattice_angstrom": [[4.858, 2.805, 0.0], [-3.239, 5.61, 0.0], [1.681, -1.994, 36.083]], "species": ["V", "V", "Sb", "Sb", "Sb", "Sb", "V", "V", "V", "O", "O", "O", "Zn", "Zn", "Zn", "O", "O", "Zn", "O", "Zn", "Zn", "Zn", "Zn", "O", "O", "O", "O", "Zn", "Zn", "Zn", "Zn", "O", "O", "O", "O", "Zn", "Zn", "Zn", "Zn", "O", "O", "O", "O", "Zn", "Zn", "Zn", "Zn", "O", "O", "O", "O", "Zn", "Zn", "Zn", "Zn", "O", "O", "O", "O", "Zn", "Zn", "Zn", "Zn", "O", "O", "O", "O", "Zn", "Zn", "Zn", "O", "V", "O", "O", "V", "Sb", "Sb", "Sb", "Sb", "V", "V", "Sb", "Sb", "Sb", "Sb", "V", "V", "Sb", "Sb", "Sb", "Sb"], "cartesian_positions_angstrom": [[-0.115, 7.004, -14.498], [-2.551, 5.586, -14.493], [3.272, 3.977, -13.46], [-0.182, 4.436, -13.432], [1.417, 1.528, -12.178], [1.785, 6.951, -11.917], [-0.862, 2.773, -11.254], [1.657, 4.202, -11.265], [-0.273, 5.56, -10.669], [3.1, 4.395, -10.095], [0.154, 3.836, -9.951], [-0.089, 6.528, -9.252], [3.238, 3.802, -8.172], [1.383, 6.458, -7.785], [0.006, 3.912, -7.852], [0.002, 0.02, -7.557], [3.184, 5.695, -7.507], [-1.466, 6.464, -7.766], [1.642, 2.819, -7.493], [-1.63, 2.824, -5.494], [0.001, 5.582, -5.711], [-0.011, 0.012, -5.505], [1.634, 2.817, -5.484], [1.584, 6.547, -4.924], [1.638, 0.922, -4.934], [3.248, 3.762, -4.912], [0.002, 3.751, -4.912], [1.619, 6.545, -2.929], [1.619, 0.935, -2.929], [3.239, 3.74, -2.929], [0.0, 3.74, -2.929], [-1.619, 2.805, -2.296], [0.0, 5.61, -2.296], [0.0, 0.0, -2.296], [1.619, 2.805, -2.296], [-1.619, 2.805, -0.316], [0.0, 5.61, -0.316], [0.0, 0.0, -0.316], [1.619, 2.805, -0.316], [1.619, 6.545, 0.316], [1.619, 0.935, 0.316], [3.239, 3.74, 0.316], [0.0, 3.74, 0.316], [1.619, 6.545, 2.296], [1.619, 0.935, 2.296], [3.239, 3.74, 2.296], [0.0, 3.74, 2.296], [-1.619, 2.805, 2.929], [0.0, 5.61, 2.929], [0.0, 0.0, 2.929], [1.619, 2.805, 2.929], [-1.616, 2.795, 4.891], [-0.0, 5.61, 4.891], [-0.006, -0.011, 4.877], [1.617, 2.806, 4.907], [1.625, 6.548, 5.561], [1.604, 0.92, 5.536], [3.255, 3.731, 5.565], [-0.009, 3.745, 5.535], [-1.625, 6.513, 7.479], [1.634, 6.513, 7.504], [3.267, 3.733, 7.518], [-0.045, 3.775, 7.497], [1.611, 2.788, 7.99], [-0.006, 5.646, 8.12], [3.235, 5.581, 8.184], [1.638, 8.371, 8.371], [1.437, 2.879, 9.884], [0.194, 5.822, 10.099], [-1.655, 2.926, 10.156], [-0.022, 3.927, 10.442], [-3.192, 5.593, 10.292], [3.289, 3.621, 10.504], [1.508, 1.015, 10.726], [3.087, 2.149, 11.849], [2.074, 6.436, 12.454], [0.975, 3.566, 12.924], [3.884, 3.828, 13.939], [-0.741, 6.142, 14.024], [-0.899, 3.576, 14.977], [1.624, 5.032, 15.156], [1.488, 2.363, 16.049], [1.641, 7.659, 16.016], [-0.155, 5.176, 17.285], [3.326, 4.833, 17.298], [0.761, 0.785, 18.318], [3.202, 2.205, 18.346], [2.279, 6.583, 19.338], [0.876, 3.421, 19.35], [3.914, 3.776, 20.612], [-0.746, 6.232, 20.58]]}, "structure_relaxed_in_r2scan": {"lattice_angstrom": [[4.858, 2.805, 0.0], [-3.239, 5.61, 0.0], [1.571, -1.924, 36.227]], "species": ["V", "V", "Sb", "Sb", "Sb", "Sb", "V", "V", "V", "O", "O", "O", "Zn", "Zn", "Zn", "O", "O", "Zn", "O", "Zn", "Zn", "Zn", "Zn", "O", "O", "O", "O", "Zn", "Zn", "Zn", "Zn", "O", "O", "O", "O", "Zn", "Zn", "Zn", "Zn", "O", "O", "O", "O", "Zn", "Zn", "Zn", "Zn", "O", "O", "O", "O", "Zn", "Zn", "Zn", "Zn", "O", "O", "O", "O", "Zn", "Zn", "Zn", "Zn", "O", "O", "O", "O", "Zn", "Zn", "Zn", "O", "V", "O", "O", "V", "Sb", "Sb", "Sb", "Sb", "V", "V", "Sb", "Sb", "Sb", "Sb", "V", "V", "Sb", "Sb", "Sb", "Sb"], "cartesian_positions_angstrom": [[-0.151, 6.926, -14.549], [-2.577, 5.516, -14.559], [3.257, 3.927, -13.482], [-0.178, 4.373, -13.437], [1.41, 1.459, -12.192], [1.766, 6.911, -12.009], [-0.878, 2.714, -11.302], [1.651, 4.184, -11.311], [-0.177, 5.573, -10.671], [3.066, 4.431, -10.061], [0.14, 3.836, -9.94], [-0.032, 6.537, -9.202], [3.238, 3.816, -8.204], [1.452, 6.512, -7.87], [0.015, 3.888, -7.892], [0.017, 0.062, -7.549], [3.188, 5.708, -7.484], [-1.457, 6.493, -7.806], [1.654, 2.829, -7.476], [-1.635, 2.83, -5.494], [0.003, 5.567, -5.745], [-0.005, 0.012, -5.517], [1.636, 2.813, -5.486], [1.572, 6.547, -4.916], [1.646, 0.915, -4.92], [3.252, 3.762, -4.899], [0.005, 3.748, -4.894], [1.619, 6.545, -2.929], [1.619, 0.935, -2.929], [3.239, 3.74, -2.929], [0.0, 3.74, -2.929], [-1.619, 2.805, -2.296], [0.0, 5.61, -2.296], [0.0, 0.0, -2.296], [1.619, 2.805, -2.296], [-1.619, 2.805, -0.316], [0.0, 5.61, -0.316], [0.0, 0.0, -0.316], [1.619, 2.805, -0.316], [1.619, 6.545, 0.316], [1.619, 0.935, 0.316], [3.239, 3.74, 0.316], [0.0, 3.74, 0.316], [1.619, 6.545, 2.296], [1.619, 0.935, 2.296], [3.239, 3.74, 2.296], [0.0, 3.74, 2.296], [-1.619, 2.805, 2.929], [0.0, 5.61, 2.929], [0.0, 0.0, 2.929], [1.619, 2.805, 2.929], [-1.605, 2.798, 4.908], [0.017, 5.613, 4.906], [0.007, -0.011, 4.883], [1.625, 2.81, 4.92], [1.638, 6.552, 5.552], [1.615, 0.923, 5.516], [3.267, 3.73, 5.545], [0.002, 3.748, 5.529], [-1.611, 6.511, 7.475], [1.657, 6.536, 7.523], [3.301, 3.717, 7.52], [-0.024, 3.783, 7.521], [1.633, 2.788, 7.97], [0.013, 5.659, 8.089], [3.253, 5.568, 8.134], [1.667, 8.395, 8.342], [1.464, 2.847, 9.879], [0.268, 5.8, 10.102], [-1.705, 2.961, 10.127], [-0.021, 3.891, 10.36], [-3.115, 5.514, 10.3], [3.331, 3.501, 10.534], [1.598, 0.99, 10.723], [3.008, 2.134, 11.89], [1.974, 6.366, 12.474], [0.896, 3.627, 12.904], [3.778, 3.85, 13.984], [-0.83, 6.206, 14.078], [-0.932, 3.662, 15.062], [1.524, 5.063, 15.227], [1.394, 2.386, 16.11], [1.576, 7.708, 16.047], [-0.255, 5.202, 17.386], [3.205, 4.874, 17.366], [0.664, 0.826, 18.389], [3.083, 2.22, 18.425], [2.175, 6.582, 19.434], [0.746, 3.468, 19.449], [3.812, 3.772, 20.704], [-0.882, 6.264, 20.68]]}}], "notes_on_the_results": {"notes": ["at electron barriers under 0.37 eV the Fermi level is inside r²SCAN's own conduction band, whose electrons may hold the barrier up", "the search could add or remove atoms at the chemical potentials given, as if from a reservoir, and the interface energy includes what that gained; had the two crystals been their only source, with pure elements left over, the same cells would give 0.84 J/m², or less if those elements reacted in turn"]}, "run_times": ["structure search with the learned potential PET-MAD, 2 runs (73 to 91 atoms): 460 to 572 s each on 16 vCPUs (AMD EPYC).", "r²SCAN relaxation in our DFT code, 2 runs (73 to 91 atoms): 249 to 369 s each on 16 vCPUs (Intel Xeon).", "r²SCAN single point in our DFT code (73 atoms): 275 s on 16 vCPUs (Intel Xeon).", "r²SCAN single point in our DFT code (91 atoms): 93 s on 16 vCPUs (Intel Xeon)."]}